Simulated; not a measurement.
{"material": "amorphous As₄₇Te₅₃", "nominal_atomic_percent": {"As": 47.0, "Te": 53.0}, "how_its_cells_were_made": "A learned potential (a NEP) cooled 6 melts of about 100 atoms (starting temperature 1200 K) at 0.7 K/ps, under 0.3 GPa, and another, PET-MAD, annealed them. VASP, in r²SCAN+rVV10 without spin, then relaxed each glass's atoms and volume at 0 K. The melts were cooled under a load, which was chosen to bring six trial glasses near their measured densities. So fast a quench leaves more disorder than a real glass has, and the composition may really crystallise or unmix.", "cell": "Number 3 of 6. One cell's values scatter about the glass's.", "atoms_in_the_cell": {"As": 46, "Te": 52}, "structure": {"method": "A learned potential's quench, last relaxed in r²SCAN+rVV10 by our DFT code.", "cubic_cell_side_angstrom": 14.656, "positions_angstrom": {"As": [[0.54, 0.63, 13.09], [13.85, 6.2, 10.31], [0.73, 13.12, 14.32], [2.03, 1.02, 9.93], [3.03, 12.07, 8.98], [11.38, 3.19, 6.39], [5.8, 5.35, 10.01], [8.41, 1.26, 6.51], [4.58, 9.49, 12.89], [6.47, 1.73, 5.0], [7.0, 5.32, 2.85], [2.41, 8.35, 5.76], [10.44, 8.96, 9.56], [5.56, 14.09, 5.35], [3.27, 11.61, 1.11], [13.83, 4.56, 12.18], [5.3, 5.19, 5.81], [13.16, 12.13, 13.88], [10.12, 10.71, 13.3], [12.98, 8.18, 11.42], [8.32, 7.65, 5.6], [0.67, 6.2, 2.88], [2.52, 11.8, 5.49], [13.91, 2.15, 14.56], [9.66, 13.1, 1.31], [4.81, 4.91, 1.79], [11.81, 13.94, 0.31], [6.12, 13.31, 3.06], [14.51, 3.88, 2.96], [8.83, 10.3, 8.26], [6.8, 8.76, 13.75], [3.45, 13.35, 12.72], [2.33, 4.37, 11.63], [8.65, 9.12, 12.06], [13.19, 4.42, 7.49], [12.8, 2.04, 4.74], [4.94, 11.74, 13.9], [10.25, 4.34, 4.5], [11.72, 5.61, 9.12], [13.1, 0.77, 1.83], [7.8, 5.81, 11.47], [8.49, 0.67, 1.89], [6.49, 6.29, 13.57], [3.81, 14.43, 8.74], [1.04, 11.86, 7.55], [5.55, 2.95, 10.73]], "Te": [[2.65, 3.48, 9.16], [5.13, 9.57, 10.31], [0.63, 2.7, 5.22], [3.56, 4.37, 3.98], [10.89, 10.35, 4.8], [12.92, 6.47, 1.72], [2.95, 14.44, 5.28], [4.17, 3.08, 12.99], [0.53, 6.05, 13.95], [13.11, 2.42, 9.3], [8.22, 10.99, 4.43], [9.89, 14.62, 4.7], [4.0, 7.23, 0.67], [5.19, 2.7, 7.09], [0.43, 8.64, 12.84], [0.18, 0.63, 8.11], [8.07, 3.22, 11.58], [6.63, 0.92, 14.63], [4.52, 0.27, 1.69], [13.51, 10.36, 1.19], [8.58, 5.13, 6.39], [4.75, 11.02, 6.62], [12.8, 11.94, 3.46], [4.7, 11.08, 3.28], [0.54, 13.88, 2.16], [7.49, 11.1, 10.52], [11.21, 7.37, 13.25], [13.25, 14.47, 11.51], [1.49, 3.0, 1.07], [11.33, 4.58, 12.93], [1.63, 12.09, 11.33], [6.15, 7.5, 4.09], [5.28, 14.0, 10.92], [9.16, 14.4, 9.94], [3.77, 6.54, 11.18], [8.39, 5.9, 0.7], [7.52, 9.9, 1.81], [11.23, 13.06, 8.7], [7.35, 13.92, 7.88], [3.7, 6.66, 7.36], [10.18, 9.67, 1.06], [0.07, 7.23, 5.2], [11.16, 1.08, 13.11], [8.47, 12.76, 13.7], [11.3, 6.72, 4.01], [2.11, 9.23, 1.46], [7.2, 8.26, 7.91], [12.1, 10.92, 10.21], [12.42, 14.33, 5.82], [11.68, 7.77, 7.6], [10.17, 2.39, 1.0], [1.12, 9.24, 7.9]]}}, "density": {"method": "The volume that VASP's r²SCAN+rVV10 gave after the learned potential's quench.", "known_error": "It was about 4% under the measured density in 32 chalcogenide glasses and films.", "g_per_cm3": 5.32}, "thermal_conductivity": {"method": "Calculated by the harmonic theory of Allen and Feldman, in r²SCAN+rVV10 without spin, by our plane-wave PAW DFT code. That relaxed the cell's atoms again at its volume, to 0.003 eV/Å, and found its force constants by perturbation theory, at 300 eV and Γ. They were interpolated to 4×4×4 wavevectors, with the long-ranged forces of the Born charges. A mode's diffusivity sums its couplings to the others by the heat flux, and we gave that sum's delta function a Gaussian's standard deviation of 0.32 meV, which is four spacings of the lower half of the modes. The modes have Bose–Einstein statistics, and the structure is frozen at every temperature. Anharmonicity, the long free paths of sound waves, any electrons' heat and a film's interfaces are left out.", "known_error": "It usually reads low, and it failed its check on changes. For about 35 chalcogenide glasses and films at room temperature, it gave a median of about 0.75 of the measured value, and 0.6 to 1.15 for eight in ten. Most bulk selenides read about 0.7, as did Ge₂Sb₂Te₅, the best-measured film, while one laboratory's films and two Te-rich glasses mostly read high. It followed the changes among bulk Ge–Ga–Se glasses, but among like tellurides it did worse than assuming none. Other temperatures are unchecked, and many such glasses soften or crystallise below 600 K.", "at_300_k_w_per_m_k": 0.127, "along_x_y_and_z_at_300_k_w_per_m_k": [0.119, 0.129, 0.133], "by_temperature_w_per_m_k": {"100 K": 0.119, "150 K": 0.124, "200 K": 0.126, "250 K": 0.127, "300 K": 0.127, "400 K": 0.128, "500 K": 0.128, "600 K": 0.128}}, "dielectric_response": {"method": "Perturbation theory in r²SCAN+rVV10 by our DFT code, on one shifted k-point, with the ions' part from the harmonic modes at Γ. One soft mode can dominate that part in a cell.", "known_error": "These weren't checked against measurements, and defect levels in a quenched cell's gap can inflate them. In 99 chalcogenide cells the electronic constant was a median 6% above that of a method in VASP, and the static one 9%. In this cell, the program warned that the k-points may be too few for this response.", "electronic_dielectric_constant": 17.2, "static_dielectric_constant": 28.1, "mean_born_charges_e": {"As": 0.79, "Te": -0.7}}, "run_times": ["r²SCAN+rVV10 relaxation, perturbation theory with a field and Allen–Feldman sums in our DFT code (98 atoms): 1,136 s on 16 vCPUs (AMD EPYC)."]}